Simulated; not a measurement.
{"material": "amorphous Zn₇₅Sn₂₅ oxide", "nominal_atomic_percent": {"O": 55.56, "Sn": 11.11, "Zn": 33.33}, "how_its_cells_were_made": "The learned potential PET-MAD-S 1.6 cooled 6 melts of about 99 atoms (starting temperature 3200 to 3600 K) at 74 to 240 K/ps, with its pressure corrected to DFT's, to 45% of their starting temperature, and then to 300 K in a few ps. VASP, in r²SCAN+rVV10 without spin, then relaxed each glass's atoms and volume at 0 K. Springs kept the hot anions from pairing. So fast a quench leaves more disorder than a real glass has, and the composition may really crystallise or unmix.", "cell": "Number 5 of 6. One cell's values scatter about the glass's.", "atoms_in_the_cell": {"O": 55, "Sn": 11, "Zn": 33}, "structure": {"method": "A learned potential's quench, last relaxed in r²SCAN+rVV10 by our DFT code.", "cubic_cell_side_angstrom": 10.633, "positions_angstrom": {"O": [[5.13, 5.48, 9.67], [8.77, 8.51, 6.97], [2.19, 4.24, 8.61], [4.95, 1.39, 5.71], [9.12, 5.72, 5.46], [6.68, 6.32, 4.02], [6.75, 6.15, 6.91], [2.02, 2.47, 3.33], [3.92, 10.54, 8.46], [5.69, 6.77, 1.42], [2.25, 8.92, 2.99], [7.82, 5.04, 9.55], [7.76, 8.67, 1.55], [1.89, 10.46, 0.93], [1.13, 6.82, 4.9], [7.18, 0.32, 7.74], [10.43, 10.59, 3.32], [4.38, 3.99, 3.96], [2.16, 6.75, 10.37], [9.9, 9.95, 0.47], [0.03, 7.42, 1.81], [7.31, 0.1, 4.44], [0.07, 4.58, 0.16], [3.86, 6.92, 4.79], [1.01, 9.33, 6.12], [1.4, 4.28, 5.8], [9.71, 0.1, 8.49], [3.04, 2.47, 0.5], [0.11, 1.83, 0.48], [4.0, 8.56, 0.32], [7.15, 3.37, 4.6], [4.22, 1.15, 2.82], [8.83, 8.05, 3.96], [6.79, 8.31, 9.48], [7.28, 3.08, 7.26], [5.17, 9.13, 2.82], [5.29, 0.12, 0.55], [7.91, 5.05, 1.91], [9.31, 1.35, 5.83], [1.39, 9.29, 8.83], [8.08, 2.08, 9.77], [9.83, 2.76, 3.25], [1.68, 1.62, 8.86], [0.08, 6.44, 8.12], [6.2, 8.61, 5.73], [4.4, 4.65, 6.61], [3.29, 7.43, 7.58], [7.84, 1.17, 2.19], [1.73, 1.42, 6.07], [0.27, 5.1, 2.84], [3.47, 9.96, 5.3], [3.0, 5.13, 1.74], [10.08, 3.32, 7.88], [5.63, 3.45, 1.6], [5.06, 2.52, 8.84]], "Sn": [[8.68, 1.75, 7.85], [7.73, 7.29, 5.54], [3.65, 3.23, 2.24], [6.01, 8.72, 0.65], [8.29, 1.84, 4.11], [2.4, 8.31, 4.99], [0.5, 9.3, 1.95], [1.2, 5.88, 1.22], [0.62, 0.2, 9.84], [1.33, 2.93, 7.33], [3.67, 10.06, 1.84]], "Zn": [[2.48, 10.46, 7.15], [3.95, 1.29, 9.88], [5.42, 3.24, 5.71], [5.35, 10.11, 4.71], [2.02, 6.26, 8.5], [5.11, 7.24, 3.35], [0.02, 8.46, 7.63], [6.7, 6.48, 8.83], [6.75, 3.39, 9.17], [0.23, 5.84, 6.32], [7.64, 9.98, 6.17], [7.82, 6.92, 2.4], [7.88, 4.5, 6.23], [8.1, 9.45, 8.72], [9.69, 4.99, 9.1], [6.5, 5.02, 0.53], [8.86, 1.15, 0.57], [0.19, 0.23, 5.31], [8.19, 9.75, 3.02], [3.32, 8.72, 9.09], [6.36, 4.51, 3.23], [9.51, 4.09, 1.75], [4.19, 4.23, 8.49], [3.25, 1.35, 4.69], [3.99, 6.36, 0.39], [0.71, 3.71, 4.11], [0.63, 1.58, 2.32], [3.18, 5.05, 5.1], [6.02, 1.53, 1.65], [4.85, 6.72, 6.61], [5.34, 0.96, 7.57], [10.21, 6.69, 3.75], [1.44, 3.16, 10.3]]}}, "density": {"method": "The volume that VASP's r²SCAN+rVV10 gave after the learned potential's quench.", "known_error": "It was 4% from the measured density (root mean square) in 45 oxide glasses and dense films.", "g_per_cm3": 6.0}, "thermal_conductivity": {"method": "Calculated by the harmonic theory of Allen and Feldman, in r²SCAN+rVV10 without spin, by our plane-wave PAW DFT code. That relaxed the cell's atoms again at its volume, to 0.003 eV/Å, and found its force constants by perturbation theory, at 500 eV and Γ. They were interpolated to 4×4×4 wavevectors, with the long-ranged forces of the Born charges. A mode's diffusivity sums its couplings to the others by the heat flux, and we gave that sum's delta function a Gaussian's standard deviation of 0.96 meV, which is four spacings of the lower half of the modes. The modes have Bose–Einstein statistics, and the structure is frozen at every temperature. Anharmonicity, the long free paths of sound waves, any electrons' heat and a film's interfaces are left out.", "known_error": "It usually reads low, and it failed its check on films. For about 55 bulk oxide glasses at room temperature, it gave a median 0.8 of the measured value, and 0.65 to 1.1 for eight in ten. About a quarter of those were measured as diffusivities, which we multiplied by our own heat capacities. For 19 oxide and nitride films the median was 0.8 too, but that range was 0.5 to 1.6, and it predicted the changes between one laboratory's films no better than assuming none. In–Zn and In–Ga–Zn oxides read 0.45 to 0.75, and no oxide of Hf or Zr could be checked. Other temperatures are nearly unchecked, and the cold values can be much lower still, as Si₃N₄'s was at 100 K.", "at_300_k_w_per_m_k": 0.818, "along_x_y_and_z_at_300_k_w_per_m_k": [0.801, 0.806, 0.845], "by_temperature_w_per_m_k": {"100 K": 0.466, "150 K": 0.609, "200 K": 0.706, "250 K": 0.772, "300 K": 0.818, "400 K": 0.872, "500 K": 0.901, "600 K": 0.918}}, "dielectric_response": {"method": "Perturbation theory in r²SCAN+rVV10 by our DFT code, on a shifted 2×2×2 mesh, with the ions' part from the harmonic modes at Γ. One soft mode can dominate that part in a cell.", "known_error": "These weren't themselves checked against measurements. In 356 oxide cells both constants were a median 2% above those of a method in VASP, whose static constant erred by about 25% against measured oxides. That one was 1.6 to 1.8 times too high for five of nine films with much La or Zr, and only 0.4 to 0.6 of the four highest measured constants, those of Nb₂O₅, SrTa₂O₆, LaLuO₃ and a bismuth borate.", "electronic_dielectric_constant": 4.32, "static_dielectric_constant": 13.4, "mean_born_charges_e": {"O": -2.07, "Sn": 3.87, "Zn": 2.16}}, "notes_on_the_results": {"remarks": ["3 of the 6 melts showed Bragg peaks at first, and ended amorphous only when cooled again, faster."]}, "run_times": ["r²SCAN+rVV10 relaxation, perturbation theory with a field and Allen–Feldman sums in our DFT code (99 atoms): 601 s on 16 vCPUs (AMD EPYC)."]}